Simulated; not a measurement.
{"formula": "BaV2F12", "space_group": "C2", "property": "spin–orbit splittings at the band edges", "method": {"name": "r²SCAN with spin–orbit coupling", "program": "dft", "known_error": "In our tests on 11 semiconductors with no atom heavier than tellurium, r²SCAN's split-off energies were typically 5% under the measured ones (in Carrier and Wei, arXiv:cond-mat/0403409), while its gaps are usually too narrow, and its spin splittings have had only one test against measurement (Sakano et al., arXiv:1205.3005)."}, "notes": ["The bands, and so the gap, were made self-consistent with spin–orbit coupling, with no atom moved.", "Coordinates of k are in the reciprocal axes of the conventional cell.", "The remaining notes are on the crystal's structure and ground state.", "The gap of a halide in r²SCAN+rVV10 is typically 25 to 35% too narrow, by our tests."], "structure": {"cell": {"a": 4.798, "b": 9.317, "c": 9.569, "beta": 100.89}, "sites": [["Ba", "2a", 0, 0, 0], ["V", "4c", 0.0091, 0.3045, 0.7324], ["F", "4c", 0.0845, 0.4492, 0.1508], ["F", "4c", 0.1315, 0.1642, 0.6443], ["F", "4c", 0.1946, 0.9138, 0.281], ["F", "4c", 0.2116, 0.3752, 0.4126], ["F", "4c", 0.2343, 0.2402, 0.9044], ["F", "4c", 0.2412, 0.6986, 0.787]], "relaxed_in": "r²SCAN+rVV10", "starting_structure": "a guess, made by putting other elements into another crystal's structure, and relaxing or resizing it with learned potentials"}, "values": {"r²SCAN_gap_without_the_coupling_eV": 3.49, "r²SCAN_gap_with_the_coupling_eV": 3.48, "valence_top_at": "near k = (0, 0, 0.38)", "conduction_bottom_at": "near k = (0, 0, 0.38)", "valence_spin_splitting_meV": 2, "valence_spin_splitting_coefficient_α_eV_Å": "under 0.05", "conduction_spin_splitting_meV": 2, "conduction_spin_splitting_coefficient_α_eV_Å": "under 0.05"}, "ground_state": {"method": "r²SCAN+rVV10", "program": "dft", "energy_above_hull_meV_per_atom": 0, "magnetic_order": "none"}, "notes_on_the_results": {"notes": ["Without the coupling, neither edge is a threefold level that lies clear of the other bands, so no split-off energy is given.", "Spins at the valence edge: the band's two branches lie 2.3 meV apart. The edge lies 0.084 Å⁻¹ from the zone-boundary point k = (0, 0, 0.5), where time reversal makes them meet, and under 1 meV higher than the band there. Near that point they have no splitting that is linear in k, or one with a coefficient under 0.05 eV Å. The fit gives about 0.018, which is too small to be resolved here.", "Spins at the conduction edge: the band's two branches lie 2.2 meV apart. The edge lies 0.070 Å⁻¹ from the zone-boundary point k = (0, 0, 0.5), where time reversal makes them meet, and under 1 meV lower than the band there. Near that point they have no splitting that is linear in k, or one with a coefficient under 0.05 eV Å. The fit gives about 0.017, which is too small to be resolved here.", "The remaining notes are on the crystal's structure and ground state.", "The crystal's relaxation began in space group P1 with 15 atoms in the primitive cell, and ended within 0.03 Å of the higher symmetry of space group C2."]}, "run_times": {"this_property": ["r²SCAN single point (15 atoms, 60 k-points): 17 s on 4 vCPUs (AMD EPYC).", "r²SCAN single point (15 atoms, 210 k-points): 11 s on 16 vCPUs (AMD EPYC).", "r²SCAN single point with band energies (15 atoms, 60 k-points, bands at 177 k-points): 20 s on 16 vCPUs (AMD EPYC).", "r²SCAN single point with band energies (15 atoms, 60 k-points, bands at 7 k-points): 19 s on 4 vCPUs (AMD EPYC).", "r²SCAN+SOC single point with band energies (15 atoms, 60 k-points, with a search for the band edges over many further k-points): 44 s on 16 vCPUs (AMD EPYC).", "Together these used 22 vCPU-minutes."]}}